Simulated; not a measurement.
{"formula": "BaCaHg2F8", "space_group": "I-4m2", "property": "electric field gradients and quadrupole couplings", "method": {"name": "r²SCAN", "program": "dft", "known_error": "These runs use's own PAW data, which differ from the ground state's."}, "notes": ["The gradients are for atoms at rest. Vzz is the tensor's principal value of largest size. A coupling is the size of eQVzz/h, for the isotope's tabulated quadrupole moment Q (Stone, IAEA, INDC(NDS)-0833, 2021). A site's number counts its element's sites in the structure's order.", "Spin–orbit coupling is left out, which can move the gradients at and beside Hg. In our tests it moved some heavy elements' by next to nothing, and Bi's in Bi₂Se₃ by over half.", "The remaining notes are on the crystal's structure and ground state.", "The gap of a halide in r²SCAN is typically 25 to 35% too narrow, by our tests.", "With spin–orbit coupling a gap in r²SCAN is usually too narrow, so it needn't be nearer the real one than the gap without."], "structure": {"cell": {"a": 5.683, "c": 11.388}, "sites": [["Ba", "2a", 0, 0, 0], ["Ca", "2c", 0, 0.5, 0.25], ["Hg", "2b", 0, 0, 0.5], ["Hg", "2d", 0, 0.5, 0.75], ["F", "16j", 0.2336, 0.2403, 0.3673]], "relaxed_in": "r²SCAN", "starting_structure": "a calculated one from the Alexandria database"}, "values": {"sites": {"Ba": {"Vzz_1e21_V_per_m2": -1.12, "asymmetry": 0.0, "isotope": "137Ba", "quadrupole_coupling_size_MHz": 6.37, "highest_NQR_line_MHz": 3.18}, "Ca": {"Vzz_1e21_V_per_m2": 0.82, "asymmetry": 0.0, "isotope": "43Ca", "quadrupole_coupling_size_MHz": 0.808, "highest_NQR_line_MHz": 0.173}, "Hg1": {"Vzz_1e21_V_per_m2": -6.34, "asymmetry": 0.0, "Vzz_axis": "along c", "isotope": "201Hg", "quadrupole_coupling_size_MHz": 59.3, "highest_NQR_line_MHz": 29.6}, "Hg2": {"Vzz_1e21_V_per_m2": 4.28, "asymmetry": 0.0, "Vzz_axis": "along c", "isotope": "201Hg", "quadrupole_coupling_size_MHz": 40.1, "highest_NQR_line_MHz": 20.0}, "F": {"Vzz_1e21_V_per_m2": -4.56, "asymmetry": 0.68}}}, "ground_state": {"method": "r²SCAN", "program": "dft", "energy_above_hull_meV_per_atom": 41, "magnetic_order": "none"}, "notes_on_the_results": {"notes": ["We haven't compared a gradient at Hg1 and Hg2 with measurement, so the known error doesn't cover it."]}, "run_times": {"this_property": ["r²SCAN single point with electric field gradients (12 atoms, 200 k-points): 35 s on 4 vCPUs (Intel Xeon)."]}}